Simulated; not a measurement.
{"formula": "LaS", "space_group": "Fm-3m", "property": "the optical frequencies, with the atoms that move in each", "method": {"name": "lattice dynamics at Γ, starting from the crystal as relaxed in r²SCANh", "program": "our DFT code", "run_in": "r²SCANh", "as_run": ["Our DFT code calculated the vibrations at Γ from displacements in r²SCANh, for the relaxed crystal. No second code here has checked a metal's vibrations in a hybrid."], "in_general": "The harmonic frequencies at the zone centre of the primitive cell are calculated in the ground state's own method and magnetic order, for a metal or an insulator. They leave out the longitudinal shift, anharmonicity and the rest of the zone, so they can't show that a crystal is stable. Against 15 or more crystals' measurements, r²SCAN's and HSE06's highest frequency was typically 2 or 3% off, more if soft. Our DFT code gives the force constants, or VASP the forces on displaced atoms, from which our own scripts take them. The scripts impose the crystal's symmetry and the acoustic sum rule, and find the modes."}, "notes": ["Our DFT code calculated the vibrations at Γ from displacements in r²SCANh, for the relaxed crystal. No second code here has checked a metal's vibrations in a hybrid."], "structure": {"cell": {"a": 5.881}, "sites": [["La", "4a", 0, 0, 0], ["S", "4b", 0.5, 0.5, 0.5]], "relaxed_in": "r²SCANh", "starting_structure": "a measured one from the Crystallography Open Database"}, "values": {"lowest_optical_vibration_at_Γ_in_cm⁻¹": 262, "highest_vibration_at_Γ_without_the_longitudinal_shift_in_cm⁻¹": 262}, "notes_on_the_results": {"notes": ["Optical vibrations at Γ in cm⁻¹: 262 (×3). Its kinetic energy is 81% S and 19% La.", "Each element's frequency in cm⁻¹, if one of its atoms moved in every primitive cell, all in step, with the other atoms held, as a root mean square over sites and directions: La 113 and S 236. The root mean square of all the frequencies at Γ, with the three acoustic ones as zero, is 185 cm⁻¹."]}, "run_times": {"this_calculation": ["Our DFT code, r²SCANh finite-difference Γ-point phonons with their ground state (2 atoms, 16×16×16 k-mesh): 3.2 min on 32 vCPUs (AMD EPYC).", "Our DFT code, r²SCAN single point with band energies (2 atoms, 1,024 k-points, bands at 145 k-points): 4 s on 4 vCPUs (Intel Xeon).", "Together these used 1.7 vCPU-hours."]}}